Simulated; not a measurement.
{"formula": "Sc5ZrN6", "space_group": "C2/m", "property": "orbital make-up of the electronic states", "method": {"name": "r²SCAN, with Löwdin's projections of the states", "program": "our DFT code", "known_error": "In our tests on 61 crystals, our DFT code and VASP agreed within 0.05 eV on a centre and 1 point on a share nine times in ten, but another choice of orbitals often changes a share by 10 to 60% of itself, and typically moves a centre by 0.1 eV, or by 0.3 for an early metal's d and 0.7 for a metal's p."}, "notes": ["Our DFT code projects the states on free atoms' orbitals, made orthogonal by Löwdin's method, and our own script averages over energy, so counts and shares are approximate.", "A shell's centre is the mean energy of the middle 80% of its filled states, over all its element's atoms, and its marks are the means around their 10% and 90% points. Its count includes its share of the bonds, so a formally empty shell has one too.", "What a shell has below the lowest energy that is counted, as in the 2s bands of N, O and F, is left out, so its count can be short.", "Energies are from the Fermi level, and states are counted down to −12 eV. A shell may have gaps between its marks, so its centre is a mean and needn't be a level. Weight in a distant band can pull a mark far out, and the centre too.", "Densities of states are of both spins, and are converged to about 5%, except beside narrow peaks and in dips. Those at the Fermi level are averaged over about 0.1 eV, so beside a steep edge they take in its tail.", "The rest of the states lies in shells that aren't named, such as most elements' outer s, or in no orbital, as between the atoms. Most metals' empty p shells aren't projected on, so their neighbours' counts and shares take in part of that weight.", "The d shell of Sc is wide enough to take in part of the neighbours' states, so its weight in the filled states and at the Fermi level can be too high."], "structure": {"cell": {"a": 5.524, "b": 9.567, "c": 5.524, "beta": 109.47}, "sites": [["Sc", "2a", 0, 0, 0], ["Sc", "4g", 0, 0.3322, 0], ["Sc", "4h", 0, 0.1664, 0.5], ["Zr", "2d", 0, 0.5, 0.5], ["N", "4i", 0.2515, 0, 0.7485], ["N", "8j", 0.2487, 0.3343, 0.7491]], "relaxed_in": "r²SCAN", "starting_structure": "a calculated one from the Alexandria database"}, "values": {"filled_shells": {"Sc 3d": {"electrons_per_atom": 1.5, "centre_eV": -3.9, "lower_mark_eV": -5.5, "upper_mark_eV": -1.7}, "Zr 4d": {"electrons_per_atom": 2.2, "centre_eV": -4.43, "lower_mark_eV": -5.8, "upper_mark_eV": -2.1}, "N 2p": {"electrons_per_atom": 4.2, "centre_eV": -4.03, "lower_mark_eV": -5.5, "upper_mark_eV": -2.8}}, "states_at_the_fermi_level_per_eV_per_atom": 0.13, "mean_states_per_eV_per_atom_in_ranges_from_the_fermi_level": {"−1.5 to 0 eV": 0.056, "−0.3 to 0 eV": 0.11, "0 to 0.3 eV": 0.15, "0 to 1.5 eV": 0.23}, "shares_at_the_fermi_level_percent": {"Sc 3d": 65, "Zr 4d": 17, "N 2p": 16, "the rest": 2}, "states_at_the_fermi_level_per_eV_per_atom_of_its_element": {"Sc 3d": 0.2, "Zr 4d": 0.26, "N 2p": 0.041}}, "ground_state": {"method": "r²SCAN", "program": "our DFT code", "energy_above_hull_meV_per_atom": 0, "magnetic_order": "none"}, "notes_on_the_results": {"notes": ["Within 1.5 eV of the Fermi level the density of states, per eV and atom and averaged over about 0.1 eV, is highest (0.34) at the upper end of that range. Unaveraged, it is under 0.002, as in a gap or a very light band, from about −1.59 to −1.29 eV."]}, "run_times": {"this_property": ["Our DFT code, r²SCAN single point with density of states (12 atoms, 448 k-points, 2,548-point k-mesh for the density of states): 30 s on 16 vCPUs (AMD EPYC)."]}}